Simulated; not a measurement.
{"material": "amorphous Si oxynitride with 69% N", "nominal_atomic_percent": {"N": 41.26, "O": 18.54, "Si": 40.21}, "how_its_cells_were_made": "The learned potential PET-MAD-S 1.6 cooled 6 melts of about 102 atoms (starting temperature 3600 to 4400 K) at 78 to 97 K/ps, with its pressure corrected to DFT's, to 45% of their starting temperature, and then to 300 K in a few ps. VASP, in r²SCAN+rVV10 without spin, then relaxed each glass's atoms and volume at 0 K. Springs kept the hot anions from pairing. So fast a quench leaves more disorder than a real glass has, and the composition may really crystallise or unmix.", "cell": "Number 4 of 6. One cell's values scatter about the glass's.", "atoms_in_the_cell": {"N": 42, "O": 19, "Si": 41}, "structure": {"method": "A learned potential's quench, last relaxed in r²SCAN+rVV10 by our DFT code.", "cubic_cell_side_angstrom": 10.434, "positions_angstrom": {"N": [[1.44, 3.3, 4.92], [2.45, 0.69, 5.87], [6.76, 6.9, 8.5], [8.29, 6.21, 6.31], [4.92, 4.39, 3.03], [5.75, 1.52, 6.75], [9.43, 1.8, 3.53], [3.15, 5.54, 5.91], [0.49, 4.68, 7.1], [5.29, 7.26, 4.77], [4.7, 5.19, 8.28], [7.3, 5.39, 3.91], [5.35, 2.24, 1.65], [0.48, 7.21, 7.35], [5.57, 0.11, 10.36], [4.07, 2.16, 4.35], [5.36, 9.34, 2.28], [7.98, 0.39, 5.65], [7.69, 0.69, 1.86], [2.58, 8.39, 5.47], [6.96, 8.36, 0.25], [8.99, 8.76, 8.75], [3.22, 0.72, 0.94], [4.52, 8.11, 9.58], [0.27, 7.84, 10.32], [3.77, 0.4, 8.32], [6.67, 2.45, 4.36], [2.57, 3.0, 2.22], [7.22, 4.1, 8.32], [5.01, 10.1, 4.87], [5.4, 6.78, 1.71], [1.37, 2.68, 0.18], [0.68, 6.0, 4.94], [9.93, 4.52, 3.15], [9.28, 5.82, 8.86], [6.18, 5.03, 0.27], [6.43, 9.61, 8.03], [3.51, 3.02, 6.88], [4.91, 2.64, 9.36], [7.48, 8.36, 4.52], [9.34, 9.35, 1.27], [8.45, 6.38, 1.5]], "O": [[4.36, 7.57, 7.16], [0.62, 0.76, 1.92], [8.1, 1.4, 8.09], [2.78, 10.13, 3.38], [9.78, 3.13, 9.01], [10.29, 0.52, 9.76], [9.13, 3.14, 5.49], [1.22, 4.99, 9.93], [9.54, 9.76, 3.62], [7.58, 2.45, 10.38], [0.1, 7.3, 2.76], [3.59, 4.79, 0.6], [1.67, 5.42, 2.08], [1.35, 1.68, 8.05], [3.18, 8.44, 1.4], [10.09, 8.98, 5.81], [5.61, 4.54, 5.76], [7.71, 3.63, 2.12], [1.45, 9.48, 7.73]], "Si": [[7.83, 5.68, 7.92], [4.15, 2.89, 2.79], [8.26, 1.91, 4.78], [2.04, 4.25, 0.91], [8.4, 5.0, 2.63], [5.81, 8.79, 4.1], [6.66, 9.9, 1.14], [3.59, 9.89, 2.02], [4.5, 1.94, 7.84], [6.9, 6.62, 0.78], [4.94, 9.72, 8.97], [4.91, 5.16, 1.49], [3.8, 7.15, 5.7], [0.54, 1.93, 9.41], [5.72, 4.2, 9.28], [2.24, 0.41, 7.55], [7.11, 6.72, 4.98], [9.89, 9.42, 10.12], [7.09, 0.52, 7.16], [5.45, 1.39, 5.04], [0.16, 4.71, 8.76], [2.75, 2.32, 5.42], [5.01, 6.87, 8.44], [7.35, 8.47, 8.95], [1.07, 8.5, 6.46], [8.79, 9.45, 4.96], [1.6, 4.81, 5.79], [10.07, 6.07, 6.33], [1.86, 1.67, 1.46], [4.28, 4.55, 6.73], [8.1, 2.78, 8.91], [4.68, 8.03, 0.9], [10.07, 7.37, 8.82], [3.23, 9.92, 4.93], [6.13, 4.16, 4.24], [9.76, 7.68, 1.39], [10.23, 3.15, 4.2], [9.46, 0.37, 2.39], [4.66, 1.51, 0.28], [0.6, 5.83, 3.21], [7.1, 2.28, 1.51]]}}, "density": {"method": "The volume that VASP's r²SCAN+rVV10 gave after the learned potential's quench.", "known_error": "It was 4% from the measured density (root mean square) in 45 oxide glasses and dense films.", "g_per_cm3": 2.99}, "thermal_conductivity": {"method": "Calculated by the harmonic theory of Allen and Feldman, in r²SCAN+rVV10 without spin, by our plane-wave PAW DFT code. That relaxed the cell's atoms again at its volume, to 0.003 eV/Å, and found its force constants by perturbation theory, at 500 eV and Γ. They were interpolated to 4×4×4 wavevectors, with the long-ranged forces of the Born charges. A mode's diffusivity sums its couplings to the others by the heat flux, and we gave that sum's delta function a Gaussian's standard deviation of 1.8 meV, which is four spacings of the lower half of the modes. The modes have Bose–Einstein statistics, and the structure is frozen at every temperature. Anharmonicity, the long free paths of sound waves, any electrons' heat and a film's interfaces are left out.", "known_error": "It usually reads low, and it failed its check on films. For about 55 bulk oxide glasses at room temperature, it gave a median 0.8 of the measured value, and 0.65 to 1.1 for eight in ten. About a quarter of those were measured as diffusivities, which we multiplied by our own heat capacities. For 19 oxide and nitride films the median was 0.8 too, but that range was 0.5 to 1.6, and it predicted the changes between one laboratory's films no better than assuming none. In–Zn and In–Ga–Zn oxides read 0.45 to 0.75, and no oxide of Hf or Zr could be checked. Other temperatures are nearly unchecked, and the cold values can be much lower still, as Si₃N₄'s was at 100 K.", "cautions": ["Some of these results are doubtful; see the notes after them."], "at_300_k_w_per_m_k": 1.35, "along_x_y_and_z_at_300_k_w_per_m_k": [1.23, 1.51, 1.29], "by_temperature_w_per_m_k": {"100 K": 0.493, "150 K": 0.798, "200 K": 1.03, "250 K": 1.21, "300 K": 1.35, "400 K": 1.53, "500 K": 1.64, "600 K": 1.71}, "notes_on_the_results": {"cautions": ["In this cell, halving or doubling the Gaussian changes the value at 100 K by 12%."]}}, "dielectric_response": {"method": "Perturbation theory in r²SCAN+rVV10 by our DFT code, on a shifted 2×2×2 mesh, with the ions' part from the harmonic modes at Γ. One soft mode can dominate that part in a cell.", "known_error": "These weren't themselves checked against measurements. In 356 oxide cells both constants were a median 2% above those of a method in VASP, whose static constant erred by about 25% against measured oxides. That one was 1.6 to 1.8 times too high for five of nine films with much La or Zr, and only 0.4 to 0.6 of the four highest measured constants, those of Nb₂O₅, SrTa₂O₆, LaLuO₃ and a bismuth borate.", "electronic_dielectric_constant": 3.61, "static_dielectric_constant": 7.61, "mean_born_charges_e": {"N": -2.32, "O": -1.97, "Si": 3.28}}, "run_times": ["r²SCAN+rVV10 relaxation, perturbation theory with a field and Allen–Feldman sums in our DFT code (102 atoms): 375 s on 16 vCPUs (AMD EPYC)."]}